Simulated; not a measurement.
{"formula": "Tl2Se3", "space_group": "C2/c", "property": "Bader charges", "method": {"name": "r²SCAN+rVV10, with Bader's analysis of the density", "program": "our DFT code", "known_error": "In our tests on over 100 crystals, our DFT code's and VASP's mean charges of an element differed by 0.01 e in the median, and by about 0.3 e at most, in perchlorates, where our DFT code's match a calculation with all the electrons."}, "notes": ["Sites are numbered by element in the order of the structure's list, and are given only where an element's atoms differ by 0.05 e or more.", "A Bader charge is not an oxidation state: in a salt it's usually smaller, and in an alloy it also counts how the atoms share the space.", "Our own script averages the atoms' charges, and gives any maximum of the density on a bond between two like atoms of a non-metal or metalloid to those atoms.", "The values leave out spin–orbit coupling.", "The remaining notes are on the crystal's structure and ground state.", "Without spin–orbit coupling, a narrow gap in r²SCAN+rVV10 of a compound of Sb, Te, Hg or Tl can be too wide as well as too narrow."], "caution": "The crystal's structure or ground state is in some doubt; see the notes after the results.", "structure": {"cell": {"a": 12.503, "b": 6.338, "c": 7.442, "beta": 110.74}, "sites": [["Tl", "8f", 0.1104, 0.1724, 0.4719], ["Se", "4e", 0, 0.644, 0.25], ["Se", "8f", 0.1869, 0.3373, 0.0648]], "relaxed_in": "r²SCAN+rVV10", "starting_structure": "a calculated one from the Materials Project"}, "values": {"mean_charges_e": {"Tl": 0.52, "Se": -0.35}, "charges_of_unlike_sites_e": {"Se1": -0.39, "Se2": -0.33}, "mean_basin_volumes_Å3": {"Tl": 28.1, "Se": 27.2}}, "ground_state": {"method": "r²SCAN+rVV10", "program": "our DFT code", "energy_above_hull_meV_per_atom": 36, "magnetic_order": "none"}, "notes_on_the_results": {"notes": ["The remaining notes are on the crystal's structure and ground state.", "Learned potentials relaxed some other structures of this formula and put them higher, and DFT didn't calculate them, so one may still be lower."]}, "run_times": {"this_property": ["Our DFT code, r²SCAN+rVV10 single point with Bader charges (10 atoms, 135 k-points): 35 s on 4 vCPUs (AMD EPYC)."]}}